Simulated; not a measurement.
{"formula": "AgAu3", "space_group": "Cmmm", "property": "Bader charges", "method": {"name": "r²SCAN, with Bader's analysis of the density", "program": "our DFT code", "known_error": "In our tests on over 100 crystals, our DFT code's and VASP's mean charges of an element differed by 0.01 e in the median, and by about 0.3 e at most, in perchlorates, where our DFT code's match a calculation with all the electrons."}, "notes": ["Sites are numbered by element in the order of the structure's list, and are given only where an element's atoms differ by 0.05 e or more.", "A Bader charge is not an oxidation state: in a salt it's usually smaller, and in an alloy it also counts how the atoms share the space.", "Our own script averages the atoms' charges, and gives any maximum of the density on a bond between two like atoms of a non-metal or metalloid to those atoms.", "Electrons between the atoms, as in an electride, count as an atom's unless the density has a maximum there.", "The values leave out spin–orbit coupling."], "structure": {"cell": {"a": 5.817, "b": 8.263, "c": 2.903}, "sites": [["Ag", "2a", 0, 0, 0], ["Au", "2b", 0.5, 0, 0], ["Au", "4f", 0.25, 0.25, 0.5]], "relaxed_in": "r²SCAN", "starting_structure": "a calculated one from the Alexandria database"}, "values": {"mean_charges_e": {"Ag": 0.26, "Au": -0.09}, "charges_of_unlike_sites_e": {"Au1": -0.05, "Au2": -0.11}, "mean_basin_volumes_Å3": {"Ag": 15.5, "Au": 18.1}}, "ground_state": {"method": "r²SCAN", "program": "our DFT code", "energy_above_hull_meV_per_atom": 13, "magnetic_order": "none"}, "notes_on_the_results": {"notes": ["The remaining notes are on the crystal's structure and ground state.", "The crystal lies 13 meV per atom above another structure of this formula, one from the Materials Project in space group Pm-3m."]}, "run_times": {"this_property": ["Our DFT code, r²SCAN single point with Bader charges (4 atoms, 2,880 k-points): 27 s on 4 vCPUs (AMD EPYC)."]}}